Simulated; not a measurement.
{"formula": "Ba2AgTeO6", "space_group": "I4/m", "property": "infrared spectrum", "method": {"name": "r²SCAN, from the harmonic vibrations at Γ and the Born charges, with those charges from Berry phases, and with the electronic permittivity in HSE06", "program": "dft", "known_error": "In our tests of r²SCAN on 200 measured infrared and Raman lines of 41 crystals, half of the frequencies were within 1.6% and nine in ten within 7%, soft ones worst, but no intensity was compared with a measurement; none of those tests was on a magnet."}, "notes": ["In our tests HSE06's electronic permittivity was 5% below the measured one in MnO, and 7 to 25% below PBEsol+U's in four oxides.", "By symmetry, the optical modes are 3Ag + 3Bg + 3Eg, seen in Raman spectra alone; 4Au + 5Eu, seen in infrared spectra alone; and Bu, seen in neither.", "Only a few kinds of bond are examined in naming a mode's motion, so it may also stretch others.", "The magnetic order has less symmetry than the atoms, and the modes are averaged over its domains, so any splitting that it causes is left out.", "The lines are at their harmonic, transverse frequencies. Stability away from Γ wasn't calculated. Intensities are areas, averaged over directions and for a mole of the formula as it's written. A relative one has the largest as 100, and is null where symmetry forbids the line. Brackets give the direction of the field that is absorbed. Only the main shares of the kinetic energy are given.", "The values leave out spin–orbit coupling.", "The remaining notes are on the crystal's structure and ground state.", "r²SCAN can choose the wrong magnetic order, or give one to a crystal that really has none."], "caution": "Some of these results are doubtful; see the notes after them.", "structure": {"cell": {"a": 5.741, "c": 8.952}, "sites": [["Ag", "2a", 0, 0, 0], ["Ba", "4d", 0, 0.5, 0.25], ["Te", "2b", 0, 0, 0.5], ["O", "4e", 0, 0, 0.2858], ["O", "8h", 0.2197, 0.3081, 0]], "relaxed_in": "r²SCAN", "starting_structure": "a calculated one, made by putting other elements into a structure from the Materials Project or the Crystallography Open Database and relaxing it with the learned potential PET-OMat"}, "values": {"infrared_active_lines": 9, "strongest_line_cm-1": 329, "its_intensity_km_per_mol": 3012, "total_intensity_km_per_mol": 8671, "highest_polar_longitudinal_frequency_cm-1": 683, "lines": [{"frequency_cm-1": 100, "symmetry": "Eg", "relative_intensity": null, "raman_active": true, "kinetic_energy": "O 89%", "motion": "turns TeO₆ groups"}, {"frequency_cm-1": 105, "symmetry": "Bg", "relative_intensity": null, "raman_active": true, "kinetic_energy": "Ba 100%"}, {"frequency_cm-1": 116, "symmetry": "Eu (⊥ c)", "relative_intensity": 6, "raman_active": false, "kinetic_energy": "Ba 53%, Ag 24%"}, {"frequency_cm-1": 116, "symmetry": "Eg", "relative_intensity": null, "raman_active": true, "kinetic_energy": "Ba 89%"}, {"frequency_cm-1": 117, "symmetry": "Au (∥ c)", "relative_intensity": 0, "raman_active": false, "kinetic_energy": "Ag 77%, Ba 21%"}, {"frequency_cm-1": 138, "symmetry": "Au (∥ c)", "relative_intensity": 15, "raman_active": false, "kinetic_energy": "O 34%, Ba 34%, Te 28%", "motion": "shifts TeO₆ groups"}, {"frequency_cm-1": 171, "symmetry": "Ag", "relative_intensity": null, "raman_active": true, "kinetic_energy": "O 100%", "motion": "turns TeO₆ groups"}, {"frequency_cm-1": 194, "symmetry": "Eu (⊥ c)", "relative_intensity": 34, "raman_active": false, "kinetic_energy": "Ag 47%, O 35%, Te 16%"}, {"frequency_cm-1": 249, "symmetry": "Bu", "relative_intensity": null, "raman_active": false, "kinetic_energy": "O 100%", "motion": "bends TeO₆ groups"}, {"frequency_cm-1": 265, "symmetry": "Eu (⊥ c)", "relative_intensity": 3, "raman_active": false, "kinetic_energy": "O 89%", "motion": "bends TeO₆ groups"}, {"frequency_cm-1": 321, "symmetry": "Au (∥ c)", "relative_intensity": 15, "raman_active": false, "kinetic_energy": "O 62%, Te 37%", "motion": "bends TeO₆ groups"}, {"frequency_cm-1": 329, "symmetry": "Eu (⊥ c)", "relative_intensity": 100, "raman_active": false, "kinetic_energy": "O 57%, Te 41%", "motion": "bends TeO₆ groups"}, {"frequency_cm-1": 357, "symmetry": "Bg", "relative_intensity": null, "raman_active": true, "kinetic_energy": "O 100%", "motion": "bends TeO₆ groups"}, {"frequency_cm-1": 367, "symmetry": "Eg", "relative_intensity": null, "raman_active": true, "kinetic_energy": "O 100%", "motion": "bends TeO₆ groups"}, {"frequency_cm-1": 506, "symmetry": "Bg", "relative_intensity": null, "raman_active": true, "kinetic_energy": "O 100%", "motion": "stretches Te–O antisymmetrically"}, {"frequency_cm-1": 555, "symmetry": "Ag", "relative_intensity": null, "raman_active": true, "kinetic_energy": "O 100%", "motion": "stretches Te–O antisymmetrically"}, {"frequency_cm-1": 588, "symmetry": "Eu (⊥ c)", "relative_intensity": 95, "raman_active": false, "kinetic_energy": "O 95%", "motion": "stretches Te–O antisymmetrically"}, {"frequency_cm-1": 621, "symmetry": "Au (∥ c)", "relative_intensity": 19, "raman_active": false, "kinetic_energy": "O 86%", "motion": "stretches Te–O antisymmetrically"}, {"frequency_cm-1": 667, "symmetry": "Ag", "relative_intensity": null, "raman_active": true, "kinetic_energy": "O 100%", "motion": "stretches Te–O symmetrically"}]}, "ground_state": {"method": "r²SCAN", "program": "dft", "energy_above_hull_meV_per_atom": 0, "magnetic_order": "antiferromagnetic"}, "notes_on_the_results": {"notes": ["The second strongest line, at 588 cm⁻¹, is 95% as strong as the strongest, so a small error could make them change places.", "The Born charges, as means over directions and each element's atoms, are 2.28 for Ag, 2.77 for Ba, 6.40 for Te and −2.37 for O. A line's dipole needn't follow from the mean Born charges, since their principal values run from 1.13 to 2.86 for Ag, from 3.79 to 7.70 for Te and from −3.92 to −1.57 for O.", "The remaining notes are on the crystal's structure and ground state.", "Without a U, the gap in r²SCAN of a compound with moments on an open d shell can be several times too narrow."]}, "run_times": {"this_property": ["r²SCAN finite-difference Γ-point phonons with their ground state (20 atoms, 144 k-points, spin-polarised): 19 min on 16 vCPUs (Intel Xeon).", "r²SCAN single point with Berry-phase polarisation, 31 runs (20 atoms, 168 k-points, spin-polarised): 19 s to 1.9 min each on 16 vCPUs, summing to 34 min.", "HSE06 single point (20 atoms, 32 k-points, spin-polarised): 63 s on 16 vCPUs (Intel Xeon).", "HSE06 DFPT permittivity and Born charges with their ground state (20 atoms, 32 k-points, further k-points of its own for the field's response, spin-polarised): 18 min on 32 vCPUs (Intel Xeon).", "Together these used 24 vCPU-hours."]}}